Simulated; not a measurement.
{"formula": "YMgInS4", "space_group": "Imma", "property": "elastic stiffness", "method": {"name": "r²SCAN, from the stresses under strains of about 1% with the atoms relaxed, at 0 K", "program": "dft", "known_error": "In our tests of r²SCAN on semiconductors and insulators without moments, the bulk modulus was typically 6% from the measured one (167 crystals), and the shear modulus 4%, mostly too high (57)."}, "notes": ["The constants are the independent ones, in Voigt's notation, with x along a and y in the plane of a and b.", "The first three moduli are a polycrystal's, as Hill's means of Reuss's and Voigt's bounds, and they give the sound speeds and the Debye temperature. The hydrostatic bulk modulus is a single crystal's, in the limit of zero pressure. The minimum conductivity is Cahill's estimate of what vibrations alone would carry in the same solid fully disordered, at high temperature, and isn't the crystal's.", "An elastically stable crystal can still have unstable vibrations.", "The remaining notes are on the crystal's structure and ground state.", "The gap in r²SCAN is typically 20 to 30% too narrow, by our tests."], "values": {"bulk_modulus_GPa": 70.7, "shear_modulus_GPa": 27.2, "young_modulus_GPa": 72.4, "poisson_ratio": 0.33, "elastically_stable": true, "elastic_constants_GPa": {"C11": 111, "C12": 39.6, "C13": 60.4, "C22": 121, "C23": 56.3, "C33": 92.0, "C44": 35.1, "C55": 35.9, "C66": 17.8}, "density_g_per_cm3": 3.61, "hydrostatic_bulk_modulus_GPa": 70.7, "bulk_modulus_bounds_GPa": [70.7, 70.7], "shear_modulus_bounds_GPa": [25.5, 28.9], "universal_anisotropy_index": 0.67, "bulk_over_shear_modulus": 2.6, "young_moduli_along_x_y_z_GPa": [71.0, 86.8, 47.8], "linear_compressibilities_along_x_y_z_per_TPa": [4.67, 4.32, 5.16], "longitudinal_sound_speed_km_per_s": 5.44, "transverse_sound_speed_km_per_s": 2.75, "mean_sound_speed_km_per_s": 3.08, "debye_temperature_K": 320, "minimum_lattice_thermal_conductivity_W_per_m_K": 0.74}, "structure": {"cell": {"a": 7.718, "b": 7.772, "c": 10.917}, "sites": [["Y", "4a", 0, 0, 0], ["Mg", "4c", 0.25, 0.25, 0.25], ["In", "4e", 0, 0.25, 0.6317], ["S", "8h", 0, 0.0213, 0.2485], ["S", "8i", 0.2446, 0.25, 0.0089]], "relaxed_in": "r²SCAN", "starting_structure": "a calculated one from the Alexandria database"}, "ground_state": {"method": "r²SCAN", "program": "dft", "energy_above_hull_meV_per_atom": 28, "magnetic_order": "none"}, "run_times": {"this_property": ["r²SCAN relaxation in a fixed cell for the elastic constants, 7 runs (14 atoms, 4×4×4 k-mesh): from 6 s (3 steps) to 14 s (4 steps) on 16 vCPUs (AMD EPYC), summing to 81 s."]}}